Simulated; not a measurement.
{"material": "amorphous Hf₀.₇Sn₀.₃O₁.₇₁N₀.₁₉ on 4H-SiC", "family": "amorphous insulators on GaN and silicon carbide", "design": {"channel": "4H-SiC", "host": "Hf", "guest": "Sn", "share": 0.3, "nitrogen": 0.1}, "what": "one periodic stack of amorphous Hf₀.₇Sn₀.₃O₁.₇₁N₀.₁₉ and 4H-SiC(0001), with two interfaces", "formula": "Hf23Sn10C120H24N8O66Si120", "method": "Quenched from the melt with the learned potential PET-MAD, and partly relaxed in r²SCAN with the channel's inner planes held. The barriers use this stack's line-up, HSE06 edges for the channel, and dielectric-dependent PBE0 edges for the vibrating glass. The channel is two mirrored halves, whose backs are capped with hydrogen and face each other across a gap.", "check_against_measurements": {"summary": "Barriers for holes were compared with 18 photoemission values from three groups, mostly of simple oxides on GaN. A change of insulator within one group's values was 0.63 eV off, against 1.03 eV for predicting no change, but among the metal oxides alone it was hardly better than predicting no change. Barriers for electrons failed the same check (1.6 eV off, no better than no change), and oxynitrides, the interface's own dipole and the other properties are unchecked.", "properties": {"barrier for holes": {"bar": "missed, with an error in a change of 0.63 eV, where 0.5 was allowed and predicting no change gives 1.03", "least_change_taken_as_resolved": "0.65 eV"}}, "failed": {"barrier for electrons": "an error in a change of 1.63 eV, against a bar of 0.50 and 1.60 for predicting no change"}}, "known_limit": "Against 12 measured cases on GaN and SiC, ten of this method's conduction edges were within about 0.8 eV, as often high as low. MgO's was about 3 eV too low, and that of an oxide of Al and Ti 1.5 eV too high. So a change in the barrier for electrons between insulators was no better than predicting none.", "caveats": ["By our own rule, a cell is partly crystallised if its cations' strongest Bragg peak is over half a perfect crystal's. Glassy ones have 0.15 to 0.4 of it, and some lie between.", "The hybrid's gaps of these glasses can miss those of real films by about 2 eV either way. Silica's is 9.9 eV against a measured 8.9 (Afanas'ev and Stesmans, 2000), and MgO's barriers on GaN are 2.3 eV for holes and 0.1 for electrons, against a measured 1.2 and 2.8 (Supardan and colleagues, 2019)."], "against_photoemission": "This very pair wasn't compared. In the check's HfO₂ on 4H-SiC, the insulator's conduction edge over the channel's valence edge is 0.23 eV above one group's measured value, and the barrier for holes is 0.57 eV above one group's measured value. Nitrogen moves the valence edge, and this design may miss by another amount.", "quench_ps": 13.8, "partly_crystallised": false, "strongest_bragg_peak_of_the_cations": 0.427, "barriers_ev": {"electrons": -0.872, "holes": 2.124}, "r2scan_gap_at_one_k_point_ev": 0.105, "largest_force_left_ev_angstrom": 0.384, "structure_from_learned_potential": {"lattice_angstrom": [[9.228, 5.328, 0.0], [-9.228, 5.328, 0.0], [0.0, 0.0, 44.002]], "sites_fractional": [["Si", 0.9984, 0.5027, 0.623], ["Si", 0.1689, 0.8388, 0.6229], ["Si", 0.999, 0.0055, 0.6237], ["Si", 0.166, 0.3384, 0.6236], ["Si", 0.3354, 0.6732, 0.6225], ["Si", 0.3316, 0.1695, 0.623], ["Si", 0.498, 0.5034, 0.6244], ["Si", 0.6689, 0.8413, 0.6246], ["Si", 0.5015, 0.0091, 0.6226], ["Si", 0.6647, 0.3367, 0.6221], ["Si", 0.8371, 0.6719, 0.6252], ["Si", 0.8321, 0.1698, 0.6217], ["C", 0.1662, 0.669, 0.6089], ["C", 0.3331, 0.0039, 0.6079], ["C", 0.1658, 0.1712, 0.6091], ["C", 0.333, 0.5043, 0.6088], ["C", 0.5014, 0.8392, 0.6087], ["C", 0.4988, 0.3371, 0.6087], ["C", 0.6682, 0.6711, 0.6101], ["C", 0.8332, 0.0041, 0.6082], ["C", 0.6682, 0.1724, 0.6075], ["C", 0.8333, 0.504, 0.6088], ["C", 0.0011, 0.8385, 0.6092], ["C", 0.9994, 0.337, 0.6086], ["Si", 0.1664, 0.6668, 0.5658], ["Si", 0.333, 0.0005, 0.5656], ["Si", 0.1664, 0.1673, 0.5661], ["Si", 0.3335, 0.5007, 0.566], ["Si", 0.5005, 0.8341, 0.566], ["Si", 0.4997, 0.3342, 0.5659], ["Si", 0.667, 0.6675, 0.5668], ["Si", 0.833, 0.0002, 0.5657], ["Si", 0.6669, 0.1674, 0.5653], ["Si", 0.8332, 0.5009, 0.566], ["Si", 0.9998, 0.8342, 0.5663], ["Si", 0.9999, 0.334, 0.5657], ["C", 0.1667, 0.5, 0.5514], ["C", 0.3333, 0.8333, 0.5514], ["C", 0.1667, 1.0, 0.5514], ["C", 0.3333, 0.3333, 0.5514], ["C", 0.5, 0.6667, 0.5514], ["C", 0.5, 0.1667, 0.5514], ["C", 0.6667, 0.5, 0.5514], ["C", 0.8333, 0.8333, 0.5514], ["C", 0.6667, 1.0, 0.5514], ["C", 0.8333, 0.3333, 0.5514], ["C", 0.0, 0.6667, 0.5514], ["C", 0.0, 0.1667, 0.5514], ["Si", 0.1667, 0.5, 0.5084], ["Si", 0.3333, 0.8333, 0.5084], ["Si", 0.1667, 1.0, 0.5084], ["Si", 0.3333, 0.3333, 0.5084], ["Si", 0.5, 0.6667, 0.5084], ["Si", 0.5, 0.1667, 0.5084], ["Si", 0.6667, 0.5, 0.5084], ["Si", 0.8333, 0.8333, 0.5084], ["Si", 0.6667, 1.0, 0.5084], ["Si", 0.8333, 0.3333, 0.5084], ["Si", 0.0, 0.6667, 0.5084], ["Si", 0.0, 0.1667, 0.5084], ["C", 0.1667, 0.6667, 0.494], ["C", 0.3333, 0.0, 0.494], ["C", 0.1667, 0.1667, 0.494], ["C", 0.3333, 0.5, 0.494], ["C", 0.5, 0.8333, 0.494], ["C", 0.5, 0.3333, 0.494], ["C", 0.6667, 0.6667, 0.494], ["C", 0.8333, 0.0, 0.494], ["C", 0.6667, 0.1667, 0.494], ["C", 0.8333, 0.5, 0.494], ["C", 0.0, 0.8333, 0.494], ["C", 0.0, 0.3333, 0.494], ["Si", 0.1667, 0.6667, 0.4511], ["Si", 0.3333, 0.0, 0.4511], ["Si", 0.1667, 0.1667, 0.4511], ["Si", 0.3333, 0.5, 0.4511], ["Si", 0.5, 0.8333, 0.4511], ["Si", 0.5, 0.3333, 0.4511], ["Si", 0.6667, 0.6667, 0.4511], ["Si", 0.8333, 0.0, 0.4511], ["Si", 0.6667, 0.1667, 0.4511], ["Si", 0.8333, 0.5, 0.4511], ["Si", 0.0, 0.8333, 0.4511], ["Si", 0.0, 0.3333, 0.4511], ["C", 1.0, 0.5, 0.4369], ["C", 0.1667, 0.8333, 0.4369], ["C", 0.0, 0.0, 0.4369], ["C", 0.1667, 0.3333, 0.4369], ["C", 0.3333, 0.6667, 0.4369], ["C", 0.3333, 0.1667, 0.4369], ["C", 0.5, 0.5, 0.4369], ["C", 0.6667, 0.8333, 0.4369], ["C", 0.5, 1.0, 0.4369], ["C", 0.6667, 0.3333, 0.4369], ["C", 0.8333, 0.6667, 0.4369], ["C", 0.8333, 0.1667, 0.4369], ["Si", 1.0, 0.5, 0.3939], ["Si", 0.1667, 0.8333, 0.3939], ["Si", 0.0, 0.0, 0.3939], ["Si", 0.1667, 0.3333, 0.3939], ["Si", 0.3333, 0.6667, 0.3939], ["Si", 0.3333, 0.1667, 0.3939], ["Si", 0.5, 0.5, 0.3939], ["Si", 0.6667, 0.8333, 0.3939], ["Si", 0.5, 1.0, 0.3939], ["Si", 0.6667, 0.3333, 0.3939], ["Si", 0.8333, 0.6667, 0.3939], ["Si", 0.8333, 0.1667, 0.3939], ["C", 0.1667, 0.6667, 0.3796], ["C", 0.3333, 0.0, 0.3796], ["C", 0.1667, 0.1667, 0.3796], ["C", 0.3333, 0.5, 0.3796], ["C", 0.5, 0.8333, 0.3796], ["C", 0.5, 0.3333, 0.3796], ["C", 0.6667, 0.6667, 0.3796], ["C", 0.8333, 0.0, 0.3796], ["C", 0.6667, 0.1667, 0.3796], ["C", 0.8333, 0.5, 0.3796], ["C", 0.0, 0.8333, 0.3796], ["C", 0.0, 0.3333, 0.3796], ["H", 0.1667, 0.6667, 0.3553], ["H", 0.3333, 0.0, 0.3553], ["H", 0.1667, 0.1667, 0.3553], ["H", 0.3333, 0.5, 0.3553], ["H", 0.5, 0.8333, 0.3553], ["H", 0.5, 0.3333, 0.3553], ["H", 0.6667, 0.6667, 0.3553], ["H", 0.8333, 0.0, 0.3553], ["H", 0.6667, 0.1667, 0.3553], ["H", 0.8333, 0.5, 0.3553], ["H", 0.0, 0.8333, 0.3553], ["H", 0.0, 0.3333, 0.3553], ["Si", 0.9971, 0.4987, 0.9996], ["Si", 0.1683, 0.8336, 0.9999], ["Si", 0.9979, 0.997, 0.9983], ["Si", 0.1648, 0.3316, 0.9976], ["Si", 0.3252, 0.6617, 0.0024], ["Si", 0.3344, 0.1677, 0.9977], ["Si", 0.4973, 0.5012, 0.0004], ["Si", 0.6677, 0.8345, 0.0003], ["Si", 0.4986, 0.0008, 0.9986], ["Si", 0.665, 0.3307, 0.0001], ["Si", 0.8306, 0.6609, 0.9985], ["Si", 0.8341, 0.1674, 0.9999], ["C", 0.1617, 0.6652, 0.0154], ["C", 0.3331, 0.002, 0.014], ["C", 0.1662, 0.1654, 0.0127], ["C", 0.3294, 0.4965, 0.0151], ["C", 0.4972, 0.8318, 0.014], ["C", 0.4983, 0.3335, 0.0139], ["C", 0.6662, 0.666, 0.0143], ["C", 0.8337, 0.0001, 0.0144], ["C", 0.6655, 0.1646, 0.0143], ["C", 0.8316, 0.497, 0.0147], ["C", 0.9984, 0.8306, 0.0133], ["C", 0.001, 0.3343, 0.014], ["Si", 0.1653, 0.6662, 0.0575], ["Si", 0.3333, 0.0008, 0.0567], ["Si", 0.1667, 0.1665, 0.056], ["Si", 0.3322, 0.4987, 0.0573], ["Si", 0.4998, 0.8336, 0.0569], ["Si", 0.4994, 0.3331, 0.0567], ["Si", 0.6669, 0.6665, 0.0569], ["Si", 0.8337, 0.0001, 0.0569], ["Si", 0.6665, 0.1661, 0.0568], ["Si", 0.8332, 0.4995, 0.057], ["Si", 0.9996, 0.8328, 0.0564], ["Si", 0.0006, 0.3337, 0.0567], ["C", 0.1667, 0.5, 0.0714], ["C", 0.3333, 0.8333, 0.0714], ["C", 0.1667, 1.0, 0.0714], ["C", 0.3333, 0.3333, 0.0714], ["C", 0.5, 0.6667, 0.0714], ["C", 0.5, 0.1667, 0.0714], ["C", 0.6667, 0.5, 0.0714], ["C", 0.8333, 0.8333, 0.0714], ["C", 0.6667, 1.0, 0.0714], ["C", 0.8333, 0.3333, 0.0714], ["C", 0.0, 0.6667, 0.0714], ["C", 0.0, 0.1667, 0.0714], ["Si", 0.1667, 0.5, 0.1144], ["Si", 0.3333, 0.8333, 0.1144], ["Si", 0.1667, 1.0, 0.1144], ["Si", 0.3333, 0.3333, 0.1144], ["Si", 0.5, 0.6667, 0.1144], ["Si", 0.5, 0.1667, 0.1144], ["Si", 0.6667, 0.5, 0.1144], ["Si", 0.8333, 0.8333, 0.1144], ["Si", 0.6667, 1.0, 0.1144], ["Si", 0.8333, 0.3333, 0.1144], ["Si", 0.0, 0.6667, 0.1144], ["Si", 0.0, 0.1667, 0.1144], ["C", 0.1667, 0.6667, 0.1288], ["C", 0.3333, 0.0, 0.1288], ["C", 0.1667, 0.1667, 0.1288], ["C", 0.3333, 0.5, 0.1288], ["C", 0.5, 0.8333, 0.1288], ["C", 0.5, 0.3333, 0.1288], ["C", 0.6667, 0.6667, 0.1288], ["C", 0.8333, 0.0, 0.1288], ["C", 0.6667, 0.1667, 0.1288], ["C", 0.8333, 0.5, 0.1288], ["C", 0.0, 0.8333, 0.1288], ["C", 0.0, 0.3333, 0.1288], ["Si", 0.1667, 0.6667, 0.1717], ["Si", 0.3333, 0.0, 0.1717], ["Si", 0.1667, 0.1667, 0.1717], ["Si", 0.3333, 0.5, 0.1717], ["Si", 0.5, 0.8333, 0.1717], ["Si", 0.5, 0.3333, 0.1717], ["Si", 0.6667, 0.6667, 0.1717], ["Si", 0.8333, 0.0, 0.1717], ["Si", 0.6667, 0.1667, 0.1717], ["Si", 0.8333, 0.5, 0.1717], ["Si", 0.0, 0.8333, 0.1717], ["Si", 0.0, 0.3333, 0.1717], ["C", 1.0, 0.5, 0.1858], ["C", 0.1667, 0.8333, 0.1858], ["C", 0.0, 0.0, 0.1858], ["C", 0.1667, 0.3333, 0.1858], ["C", 0.3333, 0.6667, 0.1858], ["C", 0.3333, 0.1667, 0.1858], ["C", 0.5, 0.5, 0.1858], ["C", 0.6667, 0.8333, 0.1858], ["C", 0.5, 1.0, 0.1858], ["C", 0.6667, 0.3333, 0.1858], ["C", 0.8333, 0.6667, 0.1858], ["C", 0.8333, 0.1667, 0.1858], ["Si", 1.0, 0.5, 0.2289], ["Si", 0.1667, 0.8333, 0.2289], ["Si", 0.0, 0.0, 0.2289], ["Si", 0.1667, 0.3333, 0.2289], ["Si", 0.3333, 0.6667, 0.2289], ["Si", 0.3333, 0.1667, 0.2289], ["Si", 0.5, 0.5, 0.2289], ["Si", 0.6667, 0.8333, 0.2289], ["Si", 0.5, 1.0, 0.2289], ["Si", 0.6667, 0.3333, 0.2289], ["Si", 0.8333, 0.6667, 0.2289], ["Si", 0.8333, 0.1667, 0.2289], ["C", 0.1667, 0.6667, 0.2432], ["C", 0.3333, 0.0, 0.2432], ["C", 0.1667, 0.1667, 0.2432], ["C", 0.3333, 0.5, 0.2432], ["C", 0.5, 0.8333, 0.2432], ["C", 0.5, 0.3333, 0.2432], ["C", 0.6667, 0.6667, 0.2432], ["C", 0.8333, 0.0, 0.2432], ["C", 0.6667, 0.1667, 0.2432], ["C", 0.8333, 0.5, 0.2432], ["C", 0.0, 0.8333, 0.2432], ["C", 0.0, 0.3333, 0.2432], ["H", 0.1667, 0.6667, 0.2675], ["H", 0.3333, 0.0, 0.2675], ["H", 0.1667, 0.1667, 0.2675], ["H", 0.3333, 0.5, 0.2675], ["H", 0.5, 0.8333, 0.2675], ["H", 0.5, 0.3333, 0.2675], ["H", 0.6667, 0.6667, 0.2675], ["H", 0.8333, 0.0, 0.2675], ["H", 0.6667, 0.1667, 0.2675], ["H", 0.8333, 0.5, 0.2675], ["H", 0.0, 0.8333, 0.2675], ["H", 0.0, 0.3333, 0.2675], ["N", 0.8994, 0.2589, 0.7193], ["Hf", 0.5016, 0.8718, 0.6871], ["N", 0.8087, 0.479, 0.7806], ["Sn", 0.838, 0.3664, 0.8608], ["O", 0.1622, 0.3505, 0.6606], ["O", 0.382, 0.9488, 0.7143], ["O", 0.4448, 0.8877, 0.8298], ["Hf", 0.6087, 0.7749, 0.7494], ["N", 0.5064, 0.0253, 0.6605], ["O", 0.9195, 0.1114, 0.9077], ["N", 0.494, 0.5094, 0.6632], ["O", 0.1825, 0.8615, 0.9068], ["O", 0.6028, 0.1262, 0.776], ["O", 0.0407, 0.3584, 0.8527], ["Hf", 0.2269, 0.2441, 0.7445], ["N", 0.6026, 0.4658, 0.9082], ["O", 0.6356, 0.2654, 0.716], ["O", 0.6252, 0.8201, 0.9003], ["Hf", 0.773, 0.4733, 0.9315], ["O", 0.2945, 0.3686, 0.7831], ["O", 0.163, 0.3291, 0.9604], ["O", 0.6641, 0.9822, 0.7184], ["O", 0.1523, 0.0609, 0.7705], ["Hf", 0.4746, 0.8513, 0.8757], ["O", 0.0349, 0.0963, 0.723], ["O", 0.2133, 0.2949, 0.8979], ["Hf", 0.1489, 0.6726, 0.9314], ["O", 0.822, 0.6383, 0.9623], ["O", 0.0668, 0.8188, 0.7286], ["Sn", 0.4826, 0.7052, 0.9399], ["O", 0.9876, 0.5008, 0.661], ["O", 0.8035, 0.842, 0.7167], ["O", 0.0945, 0.1307, 0.823], ["O", 0.3707, 0.7922, 0.9187], ["O", 0.4387, 0.7879, 0.7624], ["O", 0.9812, 0.2903, 0.7773], ["O", 0.3046, 0.648, 0.9656], ["Sn", 0.0513, 0.4568, 0.7421], ["Hf", 0.1114, 0.315, 0.8132], ["O", 0.789, 0.9603, 0.7676], ["O", 0.4924, 0.0078, 0.9622], ["Sn", 0.8316, 0.934, 0.9311], ["O", 0.827, 0.3278, 0.9095], ["Hf", 0.9836, 0.2923, 0.9296], ["O", 0.2587, 0.5433, 0.8191], ["O", 0.1391, 0.6164, 0.774], ["O", 0.486, 0.6853, 0.7098], ["Hf", 0.2548, 0.1785, 0.8658], ["Sn", 0.7011, 0.441, 0.7427], ["O", 0.5017, 0.6512, 0.8528], ["Sn", 0.6464, 0.6427, 0.8828], ["Hf", 0.0273, 0.6971, 0.69], ["O", 0.3533, 0.1142, 0.8304], ["Hf", 0.4475, 0.142, 0.6916], ["O", 0.3053, 0.367, 0.8447], ["O", 0.097, 0.9766, 0.8616], ["O", 0.5812, 0.4552, 0.8237], ["O", 0.623, 0.6626, 0.7861], ["Hf", 0.8685, 0.0411, 0.6916], ["O", 0.8473, 0.1754, 0.9635], ["N", 0.8473, 0.6734, 0.6642], ["Hf", 0.0031, 0.776, 0.8786], ["O", 0.3667, 0.1766, 0.9025], ["O", 0.4052, 0.549, 0.9088], ["O", 0.8523, 0.7958, 0.9039], ["O", 0.2663, 0.692, 0.8653], ["O", 0.6591, 0.3277, 0.6595], ["N", 0.6763, 0.8574, 0.6639], ["O", 0.9885, 0.0166, 0.6604], ["O", 0.9615, 0.6127, 0.9078], ["O", 0.9979, 0.5029, 0.962], ["Hf", 0.2471, 0.4911, 0.8734], ["O", 0.3457, 0.1766, 0.9601], ["O", 0.6341, 0.5705, 0.7273], ["O", 0.4806, 0.506, 0.9635], ["O", 0.2179, 0.4175, 0.7249], ["O", 0.4966, 0.0301, 0.8909], ["Sn", 0.8155, 0.3322, 0.686], ["O", 0.1313, 0.4911, 0.9105], ["Hf", 0.3852, 0.3519, 0.9279], ["Sn", 0.7742, 0.1361, 0.7562], ["O", 0.3425, 0.6813, 0.6605], ["O", 0.8084, 0.6757, 0.8525], ["O", 0.3317, 0.1668, 0.6596], ["O", 0.8348, 0.1761, 0.6597], ["O", 0.1846, 0.8318, 0.9633], ["Hf", 0.2382, 0.7222, 0.818], ["O", 0.7004, 0.1668, 0.8423], ["O", 0.2593, 0.8919, 0.7889], ["O", 0.081, 0.7546, 0.8346], ["O", 0.9911, 0.9891, 0.9617], ["N", 0.6665, 0.8373, 0.9617], ["Hf", 0.1298, 0.9607, 0.8129], ["O", 0.8853, 0.5097, 0.7156], ["O", 0.1697, 0.6415, 0.7146], ["O", 0.6628, 0.3296, 0.9636], ["Hf", 0.3728, 0.011, 0.9266], ["Sn", 0.3229, 0.5049, 0.6856], ["Hf", 0.4487, 0.5216, 0.8131], ["O", 0.9345, 0.8197, 0.7916], ["Hf", 0.9657, 0.9139, 0.7496], ["O", 0.3754, 0.2375, 0.7225], ["Sn", 0.5263, 0.0977, 0.8181], ["Hf", 0.2666, 0.806, 0.748], ["O", 0.1675, 0.83, 0.6597], ["Hf", 0.7739, 0.611, 0.8076], ["Hf", 0.6753, 0.671, 0.685]]}, "structure_after_r2scan": {"lattice_angstrom": [[9.228, 5.328, 0.0], [-9.228, 5.328, 0.0], [0.0, 0.0, 44.002]], "sites_fractional": [["Si", 0.9986, 0.5006, 0.6227], ["Si", 0.1686, 0.8366, 0.6225], ["Si", 0.0001, 0.0036, 0.623], ["Si", 0.1662, 0.3369, 0.6234], ["Si", 0.3348, 0.6707, 0.6222], ["Si", 0.3318, 0.1675, 0.6229], ["Si", 0.4977, 0.5005, 0.6242], ["Si", 0.6696, 0.8392, 0.6245], ["Si", 0.5012, 0.0063, 0.6223], ["Si", 0.6644, 0.3337, 0.6221], ["Si", 0.8375, 0.6694, 0.6247], ["Si", 0.8326, 0.1678, 0.6214], ["C", 0.1662, 0.6673, 0.6089], ["C", 0.3328, 0.002, 0.608], ["C", 0.1665, 0.17, 0.6091], ["C", 0.333, 0.5025, 0.6088], ["C", 0.5015, 0.8368, 0.6089], ["C", 0.4989, 0.335, 0.6089], ["C", 0.6682, 0.6691, 0.6103], ["C", 0.8337, 0.0023, 0.6083], ["C", 0.6683, 0.1701, 0.6076], ["C", 0.8329, 0.5014, 0.6089], ["C", 0.0012, 0.8366, 0.6092], ["C", 0.9995, 0.3351, 0.6087], ["Si", 0.1665, 0.6665, 0.5657], ["Si", 0.333, 0.0002, 0.5655], ["Si", 0.1666, 0.1672, 0.566], ["Si", 0.3334, 0.5003, 0.5658], ["Si", 0.5006, 0.8338, 0.5659], ["Si", 0.4999, 0.3338, 0.5659], ["Si", 0.6671, 0.6672, 0.5666], ["Si", 0.833, 1.0, 0.5656], ["Si", 0.6669, 0.1672, 0.5652], ["Si", 0.8331, 0.5003, 0.5658], ["Si", 1.0, 0.8339, 0.5661], ["Si", 1.0, 0.3337, 0.5656], ["C", 0.1667, 0.5, 0.5514], ["C", 0.3333, 0.8333, 0.5514], ["C", 0.1667, 1.0, 0.5514], ["C", 0.3333, 0.3333, 0.5514], ["C", 0.5, 0.6667, 0.5514], ["C", 0.5, 0.1667, 0.5514], ["C", 0.6667, 0.5, 0.5514], ["C", 0.8333, 0.8333, 0.5514], ["C", 0.6667, 1.0, 0.5514], ["C", 0.8333, 0.3333, 0.5514], ["C", 0.0, 0.6667, 0.5514], ["C", 0.0, 0.1667, 0.5514], ["Si", 0.1667, 0.5, 0.5084], ["Si", 0.3333, 0.8333, 0.5084], ["Si", 0.1667, 1.0, 0.5084], ["Si", 0.3333, 0.3333, 0.5084], ["Si", 0.5, 0.6667, 0.5084], ["Si", 0.5, 0.1667, 0.5084], ["Si", 0.6667, 0.5, 0.5084], ["Si", 0.8333, 0.8333, 0.5084], ["Si", 0.6667, 1.0, 0.5084], ["Si", 0.8333, 0.3333, 0.5084], ["Si", 0.0, 0.6667, 0.5084], ["Si", 0.0, 0.1667, 0.5084], ["C", 0.1667, 0.6667, 0.494], ["C", 0.3333, 0.0, 0.494], ["C", 0.1667, 0.1667, 0.494], ["C", 0.3333, 0.5, 0.494], ["C", 0.5, 0.8333, 0.494], ["C", 0.5, 0.3333, 0.494], ["C", 0.6667, 0.6667, 0.494], ["C", 0.8333, 0.0, 0.494], ["C", 0.6667, 0.1667, 0.494], ["C", 0.8333, 0.5, 0.494], ["C", 0.0, 0.8333, 0.494], ["C", 0.0, 0.3333, 0.494], ["Si", 0.1667, 0.6667, 0.4511], ["Si", 0.3333, 0.0, 0.4511], ["Si", 0.1667, 0.1667, 0.4511], ["Si", 0.3333, 0.5, 0.4511], ["Si", 0.5, 0.8333, 0.4511], ["Si", 0.5, 0.3333, 0.4511], ["Si", 0.6667, 0.6667, 0.4511], ["Si", 0.8333, 0.0, 0.4511], ["Si", 0.6667, 0.1667, 0.4511], ["Si", 0.8333, 0.5, 0.4511], ["Si", 0.0, 0.8333, 0.4511], ["Si", 0.0, 0.3333, 0.4511], ["C", 1.0, 0.5, 0.4369], ["C", 0.1667, 0.8333, 0.4369], ["C", 0.0, 0.0, 0.4369], ["C", 0.1667, 0.3333, 0.4369], ["C", 0.3333, 0.6667, 0.4369], ["C", 0.3333, 0.1667, 0.4369], ["C", 0.5, 0.5, 0.4369], ["C", 0.6667, 0.8333, 0.4369], ["C", 0.5, 1.0, 0.4369], ["C", 0.6667, 0.3333, 0.4369], ["C", 0.8333, 0.6667, 0.4369], ["C", 0.8333, 0.1667, 0.4369], ["Si", 1.0, 0.5, 0.3939], ["Si", 0.1667, 0.8333, 0.3939], ["Si", 0.0, 0.0, 0.3939], ["Si", 0.1667, 0.3333, 0.3939], ["Si", 0.3333, 0.6667, 0.3939], ["Si", 0.3333, 0.1667, 0.3939], ["Si", 0.5, 0.5, 0.3939], ["Si", 0.6667, 0.8333, 0.3939], ["Si", 0.5, 1.0, 0.3939], ["Si", 0.6667, 0.3333, 0.3939], ["Si", 0.8333, 0.6667, 0.3939], ["Si", 0.8333, 0.1667, 0.3939], ["C", 0.1667, 0.6667, 0.3796], ["C", 0.3333, 0.0, 0.3796], ["C", 0.1667, 0.1667, 0.3796], ["C", 0.3333, 0.5, 0.3796], ["C", 0.5, 0.8333, 0.3796], ["C", 0.5, 0.3333, 0.3796], ["C", 0.6667, 0.6667, 0.3796], ["C", 0.8333, 0.0, 0.3796], ["C", 0.6667, 0.1667, 0.3796], ["C", 0.8333, 0.5, 0.3796], ["C", 0.0, 0.8333, 0.3796], ["C", 0.0, 0.3333, 0.3796], ["H", 0.1667, 0.6667, 0.3553], ["H", 0.3333, 0.0, 0.3553], ["H", 0.1667, 0.1667, 0.3553], ["H", 0.3333, 0.5, 0.3553], ["H", 0.5, 0.8333, 0.3553], ["H", 0.5, 0.3333, 0.3553], ["H", 0.6667, 0.6667, 0.3553], ["H", 0.8333, 0.0, 0.3553], ["H", 0.6667, 0.1667, 0.3553], ["H", 0.8333, 0.5, 0.3553], ["H", 0.0, 0.8333, 0.3553], ["H", 0.0, 0.3333, 0.3553], ["Si", 0.9981, 0.4984, 0.0001], ["Si", 0.1703, 0.8327, 0.9997], ["Si", 0.9983, 0.9957, 0.9982], ["Si", 0.168, 0.3301, 0.999], ["Si", 0.3256, 0.6596, 0.0026], ["Si", 0.3347, 0.165, 0.9987], ["Si", 0.4987, 0.4991, 0.0009], ["Si", 0.668, 0.8328, 0.0002], ["Si", 0.4999, 0.9993, 0.999], ["Si", 0.6656, 0.3292, 0.0005], ["Si", 0.8318, 0.6608, 0.999], ["Si", 0.8365, 0.167, 0.9998], ["C", 0.163, 0.6645, 0.0151], ["C", 0.3342, 0.0001, 0.014], ["C", 0.1663, 0.1629, 0.0129], ["C", 0.3316, 0.4959, 0.0151], ["C", 0.4975, 0.83, 0.0135], ["C", 0.4991, 0.3318, 0.0139], ["C", 0.6672, 0.665, 0.0141], ["C", 0.8343, 0.9989, 0.014], ["C", 0.6674, 0.1635, 0.0139], ["C", 0.832, 0.4964, 0.0146], ["C", 0.0, 0.83, 0.0127], ["C", 0.0029, 0.3339, 0.0138], ["Si", 0.1655, 0.6663, 0.0576], ["Si", 0.3334, 0.0004, 0.0569], ["Si", 0.1666, 0.1658, 0.0564], ["Si", 0.3327, 0.4987, 0.0576], ["Si", 0.4998, 0.8332, 0.0569], ["Si", 0.4996, 0.333, 0.057], ["Si", 0.667, 0.6663, 0.057], ["Si", 0.8337, 0.9998, 0.0569], ["Si", 0.6669, 0.166, 0.0569], ["Si", 0.8332, 0.4995, 0.0572], ["Si", 0.0, 0.8328, 0.0564], ["Si", 0.0009, 0.3338, 0.0569], ["C", 0.1667, 0.5, 0.0714], ["C", 0.3333, 0.8333, 0.0714], ["C", 0.1667, 1.0, 0.0714], ["C", 0.3333, 0.3333, 0.0714], ["C", 0.5, 0.6667, 0.0714], ["C", 0.5, 0.1667, 0.0714], ["C", 0.6667, 0.5, 0.0714], ["C", 0.8333, 0.8333, 0.0714], ["C", 0.6667, 1.0, 0.0714], ["C", 0.8333, 0.3333, 0.0714], ["C", 0.0, 0.6667, 0.0714], ["C", 0.0, 0.1667, 0.0714], ["Si", 0.1667, 0.5, 0.1144], ["Si", 0.3333, 0.8333, 0.1144], ["Si", 0.1667, 1.0, 0.1144], ["Si", 0.3333, 0.3333, 0.1144], ["Si", 0.5, 0.6667, 0.1144], ["Si", 0.5, 0.1667, 0.1144], ["Si", 0.6667, 0.5, 0.1144], ["Si", 0.8333, 0.8333, 0.1144], ["Si", 0.6667, 1.0, 0.1144], ["Si", 0.8333, 0.3333, 0.1144], ["Si", 0.0, 0.6667, 0.1144], ["Si", 0.0, 0.1667, 0.1144], ["C", 0.1667, 0.6667, 0.1288], ["C", 0.3333, 0.0, 0.1288], ["C", 0.1667, 0.1667, 0.1288], ["C", 0.3333, 0.5, 0.1288], ["C", 0.5, 0.8333, 0.1288], ["C", 0.5, 0.3333, 0.1288], ["C", 0.6667, 0.6667, 0.1288], ["C", 0.8333, 0.0, 0.1288], ["C", 0.6667, 0.1667, 0.1288], ["C", 0.8333, 0.5, 0.1288], ["C", 0.0, 0.8333, 0.1288], ["C", 0.0, 0.3333, 0.1288], ["Si", 0.1667, 0.6667, 0.1717], ["Si", 0.3333, 0.0, 0.1717], ["Si", 0.1667, 0.1667, 0.1717], ["Si", 0.3333, 0.5, 0.1717], ["Si", 0.5, 0.8333, 0.1717], ["Si", 0.5, 0.3333, 0.1717], ["Si", 0.6667, 0.6667, 0.1717], ["Si", 0.8333, 0.0, 0.1717], ["Si", 0.6667, 0.1667, 0.1717], ["Si", 0.8333, 0.5, 0.1717], ["Si", 0.0, 0.8333, 0.1717], ["Si", 0.0, 0.3333, 0.1717], ["C", 1.0, 0.5, 0.1858], ["C", 0.1667, 0.8333, 0.1858], ["C", 0.0, 0.0, 0.1858], ["C", 0.1667, 0.3333, 0.1858], ["C", 0.3333, 0.6667, 0.1858], ["C", 0.3333, 0.1667, 0.1858], ["C", 0.5, 0.5, 0.1858], ["C", 0.6667, 0.8333, 0.1858], ["C", 0.5, 1.0, 0.1858], ["C", 0.6667, 0.3333, 0.1858], ["C", 0.8333, 0.6667, 0.1858], ["C", 0.8333, 0.1667, 0.1858], ["Si", 1.0, 0.5, 0.2289], ["Si", 0.1667, 0.8333, 0.2289], ["Si", 0.0, 0.0, 0.2289], ["Si", 0.1667, 0.3333, 0.2289], ["Si", 0.3333, 0.6667, 0.2289], ["Si", 0.3333, 0.1667, 0.2289], ["Si", 0.5, 0.5, 0.2289], ["Si", 0.6667, 0.8333, 0.2289], ["Si", 0.5, 1.0, 0.2289], ["Si", 0.6667, 0.3333, 0.2289], ["Si", 0.8333, 0.6667, 0.2289], ["Si", 0.8333, 0.1667, 0.2289], ["C", 0.1667, 0.6667, 0.2432], ["C", 0.3333, 0.0, 0.2432], ["C", 0.1667, 0.1667, 0.2432], ["C", 0.3333, 0.5, 0.2432], ["C", 0.5, 0.8333, 0.2432], ["C", 0.5, 0.3333, 0.2432], ["C", 0.6667, 0.6667, 0.2432], ["C", 0.8333, 0.0, 0.2432], ["C", 0.6667, 0.1667, 0.2432], ["C", 0.8333, 0.5, 0.2432], ["C", 0.0, 0.8333, 0.2432], ["C", 0.0, 0.3333, 0.2432], ["H", 0.1667, 0.6667, 0.2675], ["H", 0.3333, 0.0, 0.2675], ["H", 0.1667, 0.1667, 0.2675], ["H", 0.3333, 0.5, 0.2675], ["H", 0.5, 0.8333, 0.2675], ["H", 0.5, 0.3333, 0.2675], ["H", 0.6667, 0.6667, 0.2675], ["H", 0.8333, 0.0, 0.2675], ["H", 0.6667, 0.1667, 0.2675], ["H", 0.8333, 0.5, 0.2675], ["H", 0.0, 0.8333, 0.2675], ["H", 0.0, 0.3333, 0.2675], ["N", 0.9047, 0.2565, 0.7191], ["Hf", 0.5009, 0.8654, 0.6867], ["N", 0.8071, 0.4774, 0.7803], ["Sn", 0.8364, 0.3221, 0.8683], ["O", 0.1627, 0.3489, 0.6606], ["O", 0.3844, 0.9437, 0.7145], ["O", 0.4547, 0.8876, 0.8308], ["Hf", 0.6054, 0.77, 0.7498], ["N", 0.5052, 0.0186, 0.6605], ["O", 0.9151, 0.095, 0.9067], ["N", 0.494, 0.5055, 0.6633], ["O", 0.1829, 0.8465, 0.906], ["O", 0.6075, 0.126, 0.7766], ["O", 0.0263, 0.3526, 0.8529], ["Hf", 0.2268, 0.2336, 0.7439], ["N", 0.6056, 0.454, 0.9084], ["O", 0.6395, 0.2538, 0.7162], ["O", 0.6281, 0.8065, 0.8995], ["Hf", 0.7799, 0.4763, 0.9335], ["O", 0.2843, 0.3541, 0.7836], ["O", 0.1735, 0.325, 0.9611], ["O", 0.6643, 0.9766, 0.7188], ["O", 0.1516, 0.0527, 0.7708], ["Hf", 0.479, 0.8464, 0.8771], ["O", 0.0356, 0.0882, 0.723], ["O", 0.202, 0.2807, 0.9001], ["Hf", 0.1505, 0.6622, 0.9318], ["O", 0.8243, 0.6416, 0.962], ["O", 0.0685, 0.8121, 0.7289], ["Sn", 0.4816, 0.6912, 0.9408], ["O", 0.9887, 0.4985, 0.661], ["O", 0.8029, 0.8343, 0.717], ["O", 0.0895, 0.1214, 0.8235], ["O", 0.3728, 0.7801, 0.919], ["O", 0.4364, 0.7826, 0.7633], ["O", 0.9777, 0.2818, 0.7775], ["O", 0.302, 0.6383, 0.9654], ["Sn", 0.0568, 0.4516, 0.7416], ["Hf", 0.1069, 0.3046, 0.8126], ["O", 0.7875, 0.9544, 0.768], ["O", 0.494, 0.0049, 0.9622], ["Sn", 0.8305, 0.9175, 0.9308], ["O", 0.8259, 0.3077, 0.9122], ["Hf", 0.0052, 0.2755, 0.9306], ["O", 0.2536, 0.5295, 0.8203], ["O", 0.1422, 0.6104, 0.7741], ["O", 0.4856, 0.6801, 0.7103], ["Hf", 0.2435, 0.1636, 0.8669], ["Sn", 0.7007, 0.4314, 0.7419], ["O", 0.5027, 0.6336, 0.8527], ["Sn", 0.6495, 0.629, 0.8824], ["Hf", 0.0265, 0.6914, 0.689], ["O", 0.348, 0.1055, 0.8316], ["Hf", 0.4506, 0.1378, 0.6906], ["O", 0.2964, 0.3534, 0.8462], ["O", 0.0893, 0.9617, 0.861], ["O", 0.5734, 0.4352, 0.8217], ["O", 0.6142, 0.653, 0.7865], ["Hf", 0.8693, 0.0329, 0.6904], ["O", 0.8583, 0.1776, 0.9632], ["N", 0.8477, 0.6687, 0.6641], ["Hf", 0.0074, 0.7618, 0.8776], ["O", 0.3605, 0.165, 0.9027], ["O", 0.4048, 0.5365, 0.9089], ["O", 0.8547, 0.781, 0.903], ["O", 0.2742, 0.6857, 0.865], ["O", 0.6583, 0.322, 0.66], ["N", 0.6776, 0.8526, 0.6642], ["O", 0.9905, 0.0123, 0.66], ["O", 0.9613, 0.591, 0.9051], ["O", 0.9971, 0.5054, 0.9621], ["Hf", 0.2522, 0.4861, 0.8743], ["O", 0.3454, 0.1707, 0.9606], ["O", 0.6347, 0.5629, 0.7273], ["O", 0.4834, 0.5017, 0.9633], ["O", 0.222, 0.4108, 0.7251], ["O", 0.5012, 0.024, 0.8927], ["Sn", 0.8188, 0.3279, 0.6855], ["O", 0.1299, 0.4786, 0.9105], ["Hf", 0.3824, 0.339, 0.9292], ["Sn", 0.7733, 0.129, 0.7548], ["O", 0.343, 0.6776, 0.6605], ["O", 0.8082, 0.6441, 0.8522], ["O", 0.333, 0.164, 0.6597], ["O", 0.8338, 0.17, 0.6598], ["O", 0.1905, 0.8304, 0.9625], ["Hf", 0.2464, 0.7166, 0.8174], ["O", 0.6996, 0.1775, 0.841], ["O", 0.268, 0.891, 0.7895], ["O", 0.0886, 0.7457, 0.8343], ["O", 0.9933, 0.9911, 0.961], ["N", 0.6654, 0.8326, 0.961], ["Hf", 0.1272, 0.9512, 0.8125], ["O", 0.8844, 0.5041, 0.7153], ["O", 0.1724, 0.6353, 0.7146], ["O", 0.6645, 0.3292, 0.9636], ["Hf", 0.3696, 0.0019, 0.9282], ["Sn", 0.324, 0.5009, 0.6852], ["Hf", 0.443, 0.5047, 0.813], ["O", 0.933, 0.811, 0.7917], ["Hf", 0.9648, 0.9058, 0.7492], ["O", 0.3805, 0.2302, 0.7237], ["Sn", 0.5161, 0.0894, 0.8168], ["Hf", 0.2647, 0.8024, 0.7473], ["O", 0.1668, 0.8263, 0.6597], ["Hf", 0.7659, 0.602, 0.8062], ["Hf", 0.6758, 0.6643, 0.685]]}, "definitions": "The barrier for holes is the channel's valence edge less the insulator's, and that for electrons is the insulator's conduction edge less the channel's. By our own rule, the glass's valence edge passes over one filled level for every 20 anions, which in oxides usually puts it 0.2 to 0.7 eV under the highest, and with nitrogen can put it further. Its conduction edge passes over up to as many empty levels that are spread over fewer than ten atoms.", "run_times": ["r²SCAN and HSE06 on the channel's crystal (8 atoms): 8 s on 16 vCPUs (Intel Xeon).", "melt, quench and vibrations of the glass with PET-MAD, 6 runs (105 atoms): 1,561 to 1,660 s each on 4 vCPUs (AMD EPYC).", "r²SCAN relaxation of the glass in the DFT code, 6 runs (105 atoms): 185 to 897 s each on 16 vCPUs (AMD EPYC).", "levels of the glass in the DFT code, once with HSE06 and twice with dielectric-dependent PBE0, 6 runs (105 atoms): 459 to 906 s each on 16 vCPUs (AMD EPYC, Intel Xeon).", "melt and quench of the insulator on the channel with PET-MAD, 10 runs (275 atoms): 801 to 3,476 s each on 16 vCPUs (AMD EPYC, Intel Xeon).", "r²SCAN relaxation of the stack in the DFT code, 10 runs (371 atoms): 327 to 1,186 s each on 16 vCPUs (AMD EPYC, Intel Xeon)."]}